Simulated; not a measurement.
{"series": "Guests making the same hops into vacancies of amorphous W₆₄B₂₀N₁₆, in which only the guest changes", "guest": "Zn", "host": "amorphous W₆₄B₂₀N₁₆", "what": "One Zn atom on a site of W, hopping into a vacancy of that site's element beside it. A real glass needn't diffuse by vacancies, which can close up, above all when it's warm.", "method": "Plane-wave PAW DFT in our DFT code, in neutral cells at the host's own lattice, with a Gaussian smearing of 0.1 eV and no vibrational terms. r²SCAN relaxed the atoms to about 0.025 eV/Å, and ran climbing-image elastic bands to 0.06, at the one k-point (¼, ¼, ¼) and without the program's default test that a top has only one unstable direction. Its energies are single points with a search for lower electronic states, on a shifted 2×2×2 mesh, with a smooth cutoff centred on 510 eV, and are extrapolated to no smearing. PBEsol and RPBE have the same structures, scaled to the host's volume in that functional, with no relaxation or search of their own, so a very low barrier can come out negative. They start from r²SCAN's state, or for a foreign guest from V to Ni afresh, with a moment on it.", "search": "The learned potential PET-MAD-S 1.6 tried 24 random vacancies, each with up to three of its nearest like atoms. 24 stayed open at both ends of a hop with a barrier, and each took its easiest such hop. r²SCAN ran 12 of them for the host's own atom, and these are among those that it confirmed. So they aren't a fair sample of all its sites, and probably favour that atom over a guest. A guest starts from that atom's band. The potential also relaxed three bowed paths for it, and r²SCAN ran the lowest that went another way, if that was about as low. Other neighbours' hops, and the vacancy's way back round the guest, weren't tried.", "definitions": "The substitution energy is that of exchanging a host atom for the guest, with both elements as reservoirs. It and the binding count from any lower state to which the host relaxed once its atom was put back (host_settled_by_eV). A vacancy's formation energy is against its own element too. The binding is positive where the guest makes the vacancy cheaper to form. The barrier is the path's top over its start. The activation over the host's own atom is the guest's barrier, less that atom's on the same hop and less the binding. An element's reference is its crystal, relaxed in each functional: hexagonal close-packed Zn; body-centred cubic W. A rate is (kT/h) exp(−barrier/kT), with that prefactor assumed, for a guest that is already at the start. It ignores the hop back, and so is no rate of diffusion. Neighbours lie within 0.45 Å of the sum of the two covalent radii. Charges and volumes are Bader's, and are null where the program warned of unstable basins at or beside the guest, and for Be, whose charges proved erratic. Moments are Hirshfeld's, and in a host that is otherwise no magnet a small one on the cell alone may be an artefact. atoms_near lists those within 3.6 Å of the guest, by their x, y and z from it in Å. band is at the one k-point, and gives each image's distance of the guest from its start in Å, and its energy in eV. Of the other bands, an unfinished one was usually stopped as too high, so its top is no saddle, and one to no well ends under 0.05 eV below its top. band's_warnings are the program's own codes. estimated_change_at_a_relaxed_volume_eV comes from the pressures and the bulk modulus, and isn't included in any value.", "lab_check": "This sort of host hasn't been checked. In metallic glasses, changes between guests in the main method's mean activation over the host's own atom missed those in measured activation energies of diffusion by 105% of their size.", "known_errors": "Sites differ, and one guest's barriers in one host scatter by a median 60% of their mean. A missed path leaves a barrier too high. Twice as many bowed paths from another seed moved 48 barriers by a mean of 0.000 eV (0.0% of their mean size). Going from the one k-point to the mesh moved 1309 barriers of voids and vacancies by a mean of 0.05 eV (5% of their mean size), and a 3×3×3 mesh then moved 16 voids' barriers by a mean of 0.02 eV (1% of their mean size). VASP's r²SCAN, on the same structures, differed from 23 barriers by a mean of 0.005 eV (0.5% of their mean size). The test of a top's order left 13 voids' barriers unchanged, 12 of them in metallic glasses. Three more, in trial cells of nitrides, gave no comparison, as the repeat found a lower start. No larger cell was tried.", "the_host": {"cells": "3 periodic cells with no surface, chosen from four or five for a low energy and no strong Bragg peak, though so small a cell can be partly ordered or demixed. Learned potentials quenched them from the melt (NEP89, under 1 GPa, at about 10 and 200 K/ps; PET-MAD-S 1.6 at about 400 K/ps), with springs to keep hot anions from pairing. The learned PET-MAD-S 1.6 annealed each briefly and kept whichever of 630 or more local disturbances, swaps of unlike atoms among them, lowered it, and r²SCAN relaxed it to about zero stress. Such a glass can still settle further, and a deposited film can be more porous, less pure or crystalline.", "atoms_in_a_cell": {"B": 22, "N": 18, "W": 70}, "in_r²SCAN_without_spin": {"density_g_cm3": 16.06, "one_cell's_rough_bulk_modulus_GPa": 290, "states_at_the_Fermi_level_per_eV_and_atom": 0.43, "mean_Bader_charges_e": {"B": -0.95, "N": -1.54, "W": 0.7}}}, "over_the_hops": {"on_W_sites": {"substitution_energy_eV": {"count": 4, "mean": {"r²SCAN": 0.96, "PBEsol": 1.01, "RPBE": 1.02}, "r²SCAN's_range": [0.51, 1.28], "r²SCAN's_standard_error": 0.17, "methods'_agreement_beyond_0.05_eV": {"on_each_member's_sign": {"agree": 4, "disagree": 0}, "on_each_pair's_order": {"agree": 5, "disagree": 0, "too_close_to_tell": 1}}}, "binding_to_the_vacancy_eV": {"count": 1, "mean": {"r²SCAN": 0.46, "PBEsol": 0.4, "RPBE": 0.54}, "methods'_agreement_beyond_0.05_eV": {"on_each_member's_sign": {"agree": 1, "disagree": 0}}}, "barrier_eV": {"count": 1, "mean": {"r²SCAN": 0.17, "PBEsol": 0.14, "RPBE": 0.17}, "methods'_agreement_beyond_0.05_eV": {"on_each_member's_sign": {"agree": 1, "disagree": 0}}}, "activation_over_the_host's_own_atom_eV": {"count": 1, "mean": {"r²SCAN": -1.3, "PBEsol": -0.96, "RPBE": -1.15}, "methods'_agreement_beyond_0.05_eV": {"on_each_member's_sign": {"agree": 1, "disagree": 0}}}}}, "hops": [{"hop": 1, "cell": 2, "between_sites_of": "W", "barrier_eV": {"r²SCAN": 0.17, "PBEsol": 0.14, "RPBE": 0.17}, "end_over_start_eV": {"r²SCAN": -0.17, "PBEsol": -0.13, "RPBE": -0.1}, "substitution_energy_eV": {"r²SCAN": 0.89, "PBEsol": 0.95, "RPBE": 0.97}, "binding_to_the_vacancy_eV": {"r²SCAN": 0.46, "PBEsol": 0.4, "RPBE": 0.54}, "activation_over_the_host's_own_atom_eV": {"r²SCAN": -1.3, "PBEsol": -0.96, "RPBE": -1.15}, "barrier_of_the_host's_own_atom_eV": {"r²SCAN": 1.01, "PBEsol": 0.71, "RPBE": 0.78}, "vacancy's_formation_energy_with_no_guest_eV": {"r²SCAN": 1.49, "PBEsol": 1.82, "RPBE": 1.51}, "log10_of_the_hop's_rate_per_s": {"100 °C": {"r²SCAN": 10.6, "PBEsol": 10.9, "RPBE": 10.5, "spread": 0.4}, "400 °C": {"r²SCAN": 11.9, "PBEsol": 12.1, "RPBE": 11.8, "spread": 0.3}}, "in_r²SCAN": {"with_no_vacancy": {"distance_from_the_site_Å": 0.1, "neighbours": {"B": {"count": 2, "shortest_Å": 2.15, "mean_Å": 2.21}, "N": {"count": 1, "shortest_Å": 2.06, "mean_Å": 2.06}, "W": {"count": 8, "shortest_Å": 2.63, "mean_Å": 2.86}}, "charge_e": 0.47, "volume_Å³": 10.7, "moment_μB": 0.0}, "at_the_start": {"neighbours": {"B": {"count": 2, "shortest_Å": 2.19, "mean_Å": 2.22}, "W": {"count": 8, "shortest_Å": 2.67, "mean_Å": 2.93}}, "charge_e": 0.48, "volume_Å³": 12.1, "moment_μB": 0.0, "atoms_near": "B -0.11 2.10 -0.61; B -1.65 0.07 1.52; N 2.15 -1.02 -0.69; N -0.95 -0.89 -2.30; W -0.44 2.15 1.53; W 1.22 -0.53 -2.45; W -1.14 -2.36 1.16; W 0.26 -0.17 2.85; W 1.87 -1.87 1.27; N 0.55 -2.89 0.07; W -0.73 1.30 -2.59; W -2.48 1.81 0.00; W -2.44 -1.80 -1.13; B 2.54 0.00 2.22; B 2.75 1.92 -1.18"}, "at_the_top": {"neighbours": {"B": {"count": 2, "shortest_Å": 2.2, "mean_Å": 2.22}, "W": {"count": 8, "shortest_Å": 2.67, "mean_Å": 2.93}}, "charge_e": 0.48, "volume_Å³": 12.0, "moment_μB": 0.0, "atoms_near": "B -0.11 2.10 -0.63; B -1.65 0.09 1.52; N 2.14 -1.00 -0.69; N -0.93 -0.87 -2.31; W -0.44 2.16 1.52; W 1.24 -0.52 -2.45; W -1.13 -2.35 1.15; W 0.26 -0.16 2.86; W 1.88 -1.86 1.27; N 0.56 -2.89 0.06; W -0.73 1.31 -2.62; W -2.48 1.81 -0.01; W -2.42 -1.76 -1.13; B 2.53 0.01 2.22; B 2.74 1.95 -1.19"}, "moving_most_across_the_top": "N, 7.2 Å from the guest", "at_the_end": {"neighbours": {"B": {"count": 3, "shortest_Å": 2.26, "mean_Å": 2.34}, "N": {"count": 1, "shortest_Å": 2.11, "mean_Å": 2.11}, "W": {"count": 8, "shortest_Å": 2.64, "mean_Å": 2.85}}, "charge_e": 0.56, "volume_Å³": 11.1, "moment_μB": 0.0}, "jump_Å": 1.61, "neighbours_left_behind": 5, "other_atoms_that_moved_over_1_Å": [], "band": [[0.0, 0.0], [0.0, 0.04], [0.0, 0.14], [0.2, 0.1], [0.7, 0.1], [1.2, -0.09], [1.6, -0.26]], "moved_with_spin": false, "rise_in_the_cell's_pressure_from_start_to_top_GPa": -0.14, "estimated_change_at_a_relaxed_volume_eV": {"barrier": -0.01}}}, {"hop": 2, "cell": 2, "between_sites_of": "W", "no_barrier": "From both sites the guest relaxed to within 1 Å of one place, so it makes no hop between them.", "no_binding": "The guest's places with and without the vacancy are 2.1 Å apart, so the difference between two sites would count as binding.", "doubts": ["At the start, the guest lies over 1 Å from its place in the hop of the host's own atom."], "substitution_energy_eV": {"r²SCAN": 1.16, "PBEsol": 1.22, "RPBE": 1.18}, "barrier_of_the_host's_own_atom_eV": {"r²SCAN": 1.18, "PBEsol": 1.02, "RPBE": 1.04}, "vacancy's_formation_energy_with_no_guest_eV": {"r²SCAN": 1.67, "PBEsol": 1.92, "RPBE": 1.61}, "in_r²SCAN": {"with_no_vacancy": {"distance_from_the_site_Å": 0.1, "neighbours": {"B": {"count": 1, "shortest_Å": 2.32, "mean_Å": 2.32}, "N": {"count": 1, "shortest_Å": 2.27, "mean_Å": 2.27}, "W": {"count": 10, "shortest_Å": 2.63, "mean_Å": 2.85}}, "charge_e": 0.33, "volume_Å³": 10.7, "moment_μB": 0.0}, "at_the_start": {"neighbours": {"B": {"count": 1, "shortest_Å": 2.26, "mean_Å": 2.26}, "W": {"count": 8, "shortest_Å": 2.68, "mean_Å": 2.92}}, "charge_e": 0.27, "volume_Å³": 13.6, "moment_μB": 0.0, "atoms_near": "B -0.43 1.59 1.54; B -0.99 -1.91 -1.30; W -2.46 -1.05 0.22; W 1.99 1.18 -1.44; N 2.08 0.11 1.86; N 0.65 0.34 -2.70; W -2.28 1.61 0.36; W 2.48 -1.29 0.58; W 1.39 -1.60 -1.94; W 0.35 2.92 0.08; W 0.47 -3.19 -0.14; W -1.60 0.37 2.85; W 1.20 1.57 2.92; B -3.28 0.34 -1.35"}}}, {"hop": 3, "cell": 3, "between_sites_of": "W", "no_barrier": "The guest hardly rests at its start, as its path rises by under 0.05 eV, on the band or in the single points.", "no_binding": "The pair falls from its start with hardly any barrier, so that is no resting place.", "substitution_energy_eV": {"r²SCAN": 0.51, "PBEsol": 0.68, "RPBE": 0.56}, "barrier_of_the_host's_own_atom_eV": {"r²SCAN": 0.77, "PBEsol": 0.74, "RPBE": 0.65}, "vacancy's_formation_energy_with_no_guest_eV": {"r²SCAN": 1.85, "PBEsol": 2.05, "RPBE": 1.83}, "in_r²SCAN": {"with_no_vacancy": {"distance_from_the_site_Å": 0.7, "neighbours": {"W": {"count": 8, "shortest_Å": 2.59, "mean_Å": 2.71}}, "charge_e": 0.06, "volume_Å³": 12.4, "moment_μB": 0.0}, "at_the_start": {"neighbours": {"N": {"count": 1, "shortest_Å": 2.28, "mean_Å": 2.28}, "W": {"count": 8, "shortest_Å": 2.61, "mean_Å": 2.84}}, "charge_e": 0.18, "volume_Å³": 13.6, "moment_μB": 0.0, "atoms_near": "N -0.58 1.81 -1.26; W -0.18 -2.57 -0.43; W -0.16 -1.59 2.15; W 0.67 2.57 0.49; W -0.39 1.04 2.53; W 2.20 -1.73 0.33; N 1.72 0.78 -2.13; W -2.00 2.14 0.15; W 2.86 0.90 -0.34; W -2.04 0.67 -2.35; B 1.46 -2.15 -1.90; N 3.09 -0.18 1.49; W -2.59 -1.86 -1.34; W 0.76 -0.62 -3.33"}}}, {"hop": 4, "cell": 3, "between_sites_of": "W", "no_barrier": "From both sites the guest relaxed to within 1 Å of one place, so it makes no hop between them.", "no_binding": "The guest's places with and without the vacancy are 2.4 Å apart, so the difference between two sites would count as binding.", "doubts": ["At the start, the guest lies over 1 Å from its place in the hop of the host's own atom."], "substitution_energy_eV": {"r²SCAN": 1.28, "PBEsol": 1.21, "RPBE": 1.36}, "barrier_of_the_host's_own_atom_eV": {"r²SCAN": 0.58, "PBEsol": 0.49, "RPBE": 0.55}, "vacancy's_formation_energy_with_no_guest_eV": {"r²SCAN": 2.36, "PBEsol": 2.52, "RPBE": 2.25}, "in_r²SCAN": {"with_no_vacancy": {"distance_from_the_site_Å": 0.1, "neighbours": {"B": {"count": 4, "shortest_Å": 2.1, "mean_Å": 2.2}, "W": {"count": 8, "shortest_Å": 2.64, "mean_Å": 2.86}}, "charge_e": 0.19, "volume_Å³": 10.8, "moment_μB": 0.0}, "at_the_start": {"neighbours": {"B": {"count": 2, "shortest_Å": 2.26, "mean_Å": 2.29}, "W": {"count": 9, "shortest_Å": 2.64, "mean_Å": 2.84}}, "charge_e": 0.05, "volume_Å³": 12.7, "moment_μB": 0.0, "atoms_near": "B -1.25 -1.64 0.92; B 1.25 1.60 1.14; W 0.94 -2.41 -0.51; W -0.35 2.67 0.09; W -0.23 -0.90 -2.64; W -2.68 0.34 0.74; W -1.91 1.07 -1.77; W 2.74 -0.22 0.59; W -0.47 1.27 2.47; W 2.18 0.00 -1.98; W -2.53 -1.67 -1.17; N -0.88 -2.61 -1.90; N 3.16 1.45 -0.80"}}}], "run_times": ["r²SCAN relaxations and elastic bands in our DFT code, for a hop into a vacancy, 4 runs (109 atoms): 33 to 39 s each on one H200.", "searches for lower electronic states, and single points in r²SCAN, PBEsol and RPBE, in our DFT code, 7 runs (109 to 110 atoms): 34 to 102 s each on one H200.", "a search for paths on the learned potential PET-MAD-S 1.6, 4 runs (109 atoms): 444 to 645 s each on 4 vCPUs (AMD EPYC).", "r²SCAN relaxations and elastic bands in our DFT code, for a hop into a vacancy, 4 runs (109 atoms): 17 to 28 s each on one H100.", "searches for lower electronic states, and single points in r²SCAN, PBEsol and RPBE, in our DFT code, 8 runs (109 to 110 atoms): 30 to 83 s each on one H100.", "r²SCAN relaxations in our DFT code, of a guest on the host's site, 4 runs (110 atoms): 167 to 270 s each on 8 vCPUs (AMD EPYC 9755, Intel Xeon 6975P-C).", "r²SCAN relaxation of an element's crystal in our DFT code, 2 runs (1 to 2 atoms): 9 s each on 8 vCPUs (AMD EPYC).", "PBEsol relaxation of an element's crystal in our DFT code, 2 runs (1 to 2 atoms): 6 to 7 s each on 8 vCPUs (AMD EPYC).", "RPBE relaxation of an element's crystal in our DFT code, 2 runs (1 to 2 atoms): 7 to 8 s each on 8 vCPUs (AMD EPYC)."]}